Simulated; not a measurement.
{"formula": "ZnIn2TeSe3", "space_group": "P1", "property": "Seebeck coefficient against doping and temperature", "of": {"carriers": "holes"}, "method": {"name": "Boltzmann equation at a constant relaxation time, on r²SCAN's bands with spin–orbit coupling and without rVV10", "program": "The DFT code and BoltzTraP2 26.3.1", "known_error": "In our only tests with gaps over 1 eV in r²SCAN, on three oxides and TiCoSb, whose gaps reach 2.2 eV, it fell short of all 14 measured coefficients, typically by a third."}, "notes": ["BoltzTraP2 interpolated the bands from 407 k-points that symmetry leaves distinct, and misses further points near the edges by about 2 meV.", "Each mass is that of one parabolic band with as many holes and the same conductivity or Seebeck coefficient.", "The values without an axis are for grains of all orientations side by side. In so low a symmetry the axes are the conductivity's principal ones, which are found anew at each doping and temperature.", "While one sign of carrier conducts, the coefficient depends on how the relaxation time changes with energy, and not on its length. The second set of values has scattering in proportion to the density of states, which in doped crystals missed measurements by more, nearly always falling short, and sometimes had the wrong sign.", "Doping only moves the Fermi level in the static crystal's bands, which is crude at 10²¹ per cm³. Phonon drag and polarons are left out, and whether the crystal can be so doped or so heated isn't calculated.", "The remaining notes are on the crystal's structure and ground state.", "The gap in r²SCAN+rVV10 is typically 20 to 30% too narrow, by our tests."], "caution": "Some of these results are doubtful; see the notes after them.", "structure": {"cell": {"a": 5.817, "b": 5.836, "c": 7.105, "alpha": 113.3, "beta": 113.18, "gamma": 90.82}, "sites": [["Zn", "1a", 0, 0, 0], ["In", "1a", 0.2588, 0.7745, 0.5139], ["In", "1a", 0.4881, 0.5154, 0.0026], ["Te", "1a", 0.8619, 0.3536, 0.2822], ["Se", "1a", 0.0892, 0.1414, 0.7466], ["Se", "1a", 0.385, 0.9214, 0.26], ["Se", "1a", 0.6464, 0.6243, 0.7455]], "relaxed_in": "r²SCAN+rVV10", "starting_structure": "a calculated one from the Open Quantum Materials Database"}, "values": {"net_doping_per_cm3": [1e+18, 1e+19, 1e+20, 1e+21], "seebeck_coefficient_microvolt_per_K": {"300 K": [417, 231, 97, 43], "600 K": [545, 351, 181, 81], "900 K": [627, 432, 248, 112]}, "seebeck_coefficient_with_scattering_by_density_of_states_microvolt_per_K": {"300 K": [332, 150, 33, 7], "600 K": [446, 252, 88, 13], "900 K": [506, 323, 142, 26]}, "seebeck_coefficient_by_axis_microvolt_per_K": {"best conducting": {"300 K": [415, 228, 91, 37], "600 K": [536, 341, 170, 71], "900 K": [613, 417, 233, 99]}, "second": {"300 K": [428, 244, 114, 50], "600 K": [573, 379, 208, 93], "900 K": [657, 462, 276, 128]}, "third": {"300 K": [420, 236, 110, 58], "600 K": [571, 377, 212, 103], "900 K": [663, 470, 286, 139]}}, "conductivity_over_relaxation_time_1e18_per_ohm_m_s": {"300 K": [0.07, 0.66, 5.0, 31], "600 K": [0.051, 0.5, 4.4, 29], "900 K": [0.04, 0.4, 3.7, 27]}, "conductivity_over_relaxation_time_by_axis_1e18_per_ohm_m_s": {"best conducting": {"300 K": [0.16, 1.5, 11, 56], "600 K": [0.11, 1.1, 9.3, 53], "900 K": [0.084, 0.83, 7.6, 49]}, "second": {"300 K": [0.031, 0.3, 2.6, 23], "600 K": [0.026, 0.26, 2.5, 22], "900 K": [0.024, 0.24, 2.3, 20]}, "third": {"300 K": [0.017, 0.16, 1.3, 13], "600 K": [0.014, 0.14, 1.3, 13], "900 K": [0.013, 0.13, 1.3, 12]}}, "undoped_seebeck_coefficient_microvolt_per_K": {"600 K": -532, "900 K": -384}, "undoped_seebeck_coefficient_with_scattering_by_density_of_states_microvolt_per_K": {"600 K": -962, "900 K": -656}, "undoped_seebeck_coefficient_by_axis_microvolt_per_K": {"best conducting": {"600 K": -224, "900 K": -198}, "second": {"600 K": -841, "900 K": -572}, "third": {"600 K": -786, "900 K": -510}}, "undoped_conductivity_over_relaxation_time_1e18_per_ohm_m_s": {"600 K": 3.1e-05, "900 K": 0.0028}, "undoped_conductivity_over_relaxation_time_by_axis_1e18_per_ohm_m_s": {"best conducting": {"600 K": 4.5e-05, "900 K": 0.0039}, "second": {"600 K": 2.6e-05, "900 K": 0.0024}, "third": {"600 K": 2.3e-05, "900 K": 0.0021}}, "undoped_carriers_of_each_sign_per_cm3": {"600 K": 150000000000000.0, "900 K": 1.5e+16}, "fermi_level_below_the_valence_band_top_eV": {"300 K": [-0.06, 0.01, 0.11, 0.32], "600 K": [-0.19, -0.07, 0.07, 0.31], "900 K": [-0.36, -0.18, 0.02, 0.28]}, "conductivity_mass_in_electron_masses": {"300 K": [0.4, 0.43, 0.56, 0.92], "600 K": [0.55, 0.56, 0.64, 0.97], "900 K": [0.7, 0.7, 0.76, 1.0]}, "seebeck_mass_in_electron_masses": {"300 K": [0.55, 0.58, 0.74, 1.4], "600 K": [0.75, 0.76, 0.88, 1.4], "900 K": [0.95, 0.96, 1.0, 1.4]}, "highest_power_factor_over_relaxation_time_1e10_W_per_m_K2_s": {"300 K": 5.6, "600 K": 19, "900 K": 34}, "doping_at_that_power_factor_per_cm3": {"300 K": 9e+20, "600 K": 9e+20, "900 K": 8e+20}, "seebeck_coefficient_at_that_power_factor_microvolt_per_K": {"300 K": 44, "600 K": 86, "900 K": 124}, "with_a_coefficient_of_at_least_100_microvolt_per_K": {"highest_power_factor_over_relaxation_time_1e10_W_per_m_K2_s": {"300 K": 4.7, "600 K": 19}, "doping_at_that_power_factor_per_cm3": {"300 K": 8e+19, "600 K": 6e+20}, "seebeck_coefficient_at_that_power_factor_microvolt_per_K": {"300 K": 106, "600 K": 100}}, "gap_of_these_bands_eV": 1.18}, "ground_state": {"method": "r²SCAN+rVV10", "program": "dft", "energy_above_hull_meV_per_atom": 9, "magnetic_order": "none"}, "notes_on_the_results": {"notes": ["The bands have a gap of 1.18 eV, against a gap of 1.28 eV without spin–orbit coupling.", "Within 0.3 eV of their top, the valence bands have maxima at Γ (one valley) and at Γ (one valley, 0.24 eV lower).", "The undoped values hang on the gap, and the coefficient above all on the assumption that electrons and holes have the same relaxation time. At 600 and 900 K they hold only for a perfect crystal, since a real one's defects can outnumber so few carriers. At 600 K the coefficient can be tens of μV/K off, since the sums count no state over 18 kT from the Fermi level. At 300 K the gap is too wide for the sums to give them.", "The highest power factor is sought among the dopings of 10¹⁷ to 10²¹ per cm³ that give the coefficient the carriers' own sign, and leave the Fermi level within 0.5 eV of the gap. At 300 and 600 K its coefficient is under 100 μV/K in size, so the carriers' own conduction of heat would leave a poor thermoelectric."]}, "run_times": {"this_property": ["r²SCAN single point (7 atoms, 4×4×4 k-mesh): 17 s on 4 vCPUs (AMD EPYC).", "r²SCAN single point (7 atoms, 240 k-points): 18 s on 16 vCPUs (AMD EPYC).", "r²SCAN single point with band energies (7 atoms, 4×4×4 k-mesh, bands at 196 k-points): 18 s on 16 vCPUs (AMD EPYC).", "r²SCAN single point with band energies (7 atoms, 4×4×4 k-mesh, bands at 7 k-points): 17 s on 4 vCPUs (AMD EPYC).", "r²SCAN+SOC single point with band energies, 3 runs (7 atoms, 4×4×4 k-mesh): from 22 s (bands at 122 k-points) to 44 s (bands at 159 k-points) on 16 vCPUs (AMD EPYC), summing to 1.8 min.", "BoltzTraP2, band interpolation and Boltzmann transport (7 atoms, 10 bands, 407 irreducible k-points): 9 s on 4 vCPUs (AMD EPYC).", "BoltzTraP2, band interpolation and search for valleys (7 atoms, 10 bands, 407 irreducible k-points): 7 s on 4 vCPUs (AMD EPYC).", "Together these used 42 vCPU-minutes."]}}